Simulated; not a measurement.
{"molecule": "V(OH)(OEt)3", "what": "The cross section and rate for the ionisation of triethoxo(hydroxo)vanadium by electrons, with its polarisability, in the gas", "formula": "C6H16O4V", "ligands": {"OH": "hydroxo", "OEt": "ethoxo"}, "about": "Each species is calculated as one molecule in vacuum, in its lowest form found. Molecules are chosen to fill series, and some have never been made.", "method": {"structure": "The lowest form found of the neutral, a doublet, from starts that the learned potential OrbMol-v2 proposed. It was relaxed in ωB97X-D3(BJ), in PySCF.", "cross_section": "The binary-encounter-Bethe (BEB) model of Kim and Rudd (Phys. Rev. A 50, 3954), a formula with no fitted constant, on the binding and kinetic energies of Hartree–Fock orbitals from PySCF 2.15.1. Those are in def2-TZVP. The level with the largest share (32%) of the orbital that ωB97X-D3(BJ)'s ion lacks is moved to ωB97M-V's vertical ionisation energy, as is any that lies above that, and the others keep Hartree–Fock's energies, which are often too deep. The rates depend strongly on those levels, so they're rougher than the peak. It's the total over all the ions that a collision gives, but leaves out excitation followed by autoionisation. Orbitals of like energies are listed together. Atoms beyond Ne have that basis uncontracted, and SBKJC core potentials, after Huo and Kim (Chem. Phys. Lett. 319, 576). Ionisation from those cores is left out.", "on_G₀W₀'s_levels": "The same sum, on ωB97X-D3(BJ)'s orbitals in that basis, with their binding energies from PySCF's G₀W₀ (density-fitted, by analytic continuation), and with no level moved. Each estimates a band of the photoelectron spectrum, without spin–orbit coupling, though beyond about 20 eV a real band often breaks up into satellites. Levels that DFT puts deeper than 40 eV only keep DFT's energies, and are marked so. A level's make-up is Löwdin's, in the free atoms' orbitals. Each spin has levels of its own, which only roughly stand for the ion's multiplets.", "dipole_and_polarisability": "ωB97M-V without its VV10 term, in PySCF, with all electrons in x2c-TZVPPall and diffuse functions. The polarisability is the electronic part alone, from the dipole in small static fields."}, "checks_against_measurements": ["On 1 measured peak cross section of a transition metal's compound, BEB on Hartree–Fock's levels is off by 0.30 Å² (2.0%), but that is too few to judge. BEB on G₀W₀'s levels is off by 9.7%.", "The rates, and the cross sections away from the peak, aren't checked.", "On 23 measured first photoelectron bands of transition metals' compounds (mostly closed shells), G₀W₀ is off by a mean of 0.25 eV (2.6%) and at most 0.7 eV, which passes the limit of 5% that was set beforehand. Their deeper levels aren't checked.", "On 16 measured polarisabilities (of hydrides, halides, three metallocenes and OsO4), ωB97M-V is off by a mean of 0.31 Å³ (3.6%), which passes the limit of 6% that was set beforehand, as do its trends. It had no case like this one, so this counts as unchecked."], "vertical_ionisation_energy_eV": {"ωB97M-V": 7.84, "PBE0-D3(BJ)": 7.56, "r²SCAN-D4": 6.93, "B2GP-PLYP-D3(BJ)": 6.78}, "Hartree–Fock_orbitals_[binding_eV,kinetic_eV,electrons]": [[11.7, 55.6, 2], [12.1, 54.2, 3], [12.3, 50.0, 4], [12.5, 49.3, 1], [12.8, 47.8, 2], [13.6, 53.8, 2], [13.7, 70.4, 1, "moved to the ionisation energy"], [14.1, 47.7, 2], [14.4, 34.8, 4], [14.4, 38.5, 3], [14.6, 35.4, 2], [14.7, 41.5, 2], [15.2, 59.0, 1], [15.7, 44.4, 3], [16.1, 46.6, 2], [16.5, 53.0, 1], [17.1, 40.9, 3], [17.5, 46.2, 2], [17.8, 39.0, 4], [17.9, 35.8, 3], [17.9, 50.1, 1], [19.0, 78.4, 1], [22.7, 40.0, 6], [27.3, 40.3, 6], [35.1, 75.0, 2], [36.0, 71.3, 6], [57.2, 74.7, 2], [59.3, 75.0, 2], [61.1, 75.7, 2], [90.8, 41.5, 1], [93.3, 41.7, 1], [306.1, 436.0, 12], [559.1, 794.4, 8]], "BEB_cross_section_Å²": {"8 eV": 0.01, "10 eV": 0.147, "12 eV": 0.292, "15 eV": 1.7, "20 eV": 6.35, "30 eV": 14.3, "50 eV": 21.8, "70 eV": 24.1, "100 eV": 24.3, "200 eV": 20.3, "500 eV": 12.4, "1000 eV": 7.65}, "its_peak": {"eV": 86, "Å²": 24.5}, "BEB_rate_coefficient_for_Maxwellian_electrons_m³_per_s": {"kT = 2 eV": {"value": 3.3e-16, "with_the_methods'_highest_and_lowest_ionisation_energies": [3.3e-16, 4.8e-16]}, "kT = 3 eV": {"value": 2.9e-15, "with_the_methods'_highest_and_lowest_ionisation_energies": [2.9e-15, 3.5e-15]}, "kT = 5 eV": {"value": 2.3e-14, "with_the_methods'_highest_and_lowest_ionisation_energies": [2.3e-14, 2.4e-14]}, "kT = 10 eV": {"value": 1.4e-13, "with_the_methods'_highest_and_lowest_ionisation_energies": [1.4e-13, 1.4e-13]}}, "on_G₀W₀'s_levels": {"G₀W₀_levels_[binding_eV,kinetic_eV,electrons,make-up]": [[8.1, 124.7, 1, "59% V 3d, 28% O 2p"], [10.1, 60.1, 2, "77% O 2p"], [10.7, 56.8, 5, "64% O 2p"], [11.0, 57.7, 3, "54% O 2p"], [11.5, 53.7, 2, "38% O 2p, 28% C 2p"], [11.8, 56.1, 2, "66% O 2p"], [12.2, 62.5, 2, "66% O 2p"], [13.4, 36.6, 10, "45% C 2p, 32% H 1s"], [13.7, 34.0, 2, "48% C 2p, 35% H 1s"], [14.2, 44.4, 4, "52% C 2p, 32% O 2p"], [14.5, 45.1, 2, "47% C 2p, 34% O 2p"], [15.6, 42.0, 4, "40% C 2p, 34% O 2p"], [15.9, 44.4, 1, "39% C 2p, 35% O 2p"], [16.0, 51.6, 1, "59% O 2p"], [16.1, 45.4, 2, "38% O 2p, 34% C 2p"], [16.2, 33.0, 1, "50% C 2p, 21% H 1s"], [16.2, 36.9, 5, "45% C 2p, 26% O 2p"], [20.2, 41.5, 6, "32% C 2s, 31% H 1s"], [23.9, 42.1, 6, "50% C 2s, 26% H 1s"], [30.0, 72.3, 8, "67% O 2s"], [48.9, 73.5, 2, "97% V 3p", "DFT's"], [50.4, 73.9, 4, "97% V 3p", "DFT's"], [77.5, 40.9, 2, "97% V 3s", "DFT's"], [280.1, 435.5, 12, "99% C 1s", "DFT's"], [522.8, 793.8, 8, "100% O 1s", "DFT's"]], "BEB_cross_section_Å²": {"10 eV": 0.0751, "12 eV": 0.734, "15 eV": 3.23, "20 eV": 9.26, "30 eV": 18.4, "50 eV": 26.5, "70 eV": 28.7, "100 eV": 28.6, "200 eV": 23.5, "500 eV": 14.2, "1000 eV": 8.73}, "its_peak": {"eV": 82, "Å²": 28.9}, "BEB_rate_coefficient_for_Maxwellian_electrons_m³_per_s": {"kT = 2 eV": 5.2e-16, "kT = 3 eV": 4.6e-15, "kT = 5 eV": 3.3e-14, "kT = 10 eV": 1.8e-13}, "agreement": "Its first level, at 8.09 eV, is 3% above ωB97M-V's vertical ionisation energy. Its peak is 18% above that on Hartree–Fock's levels, and its rate at kT = 3 eV is 57% above theirs."}, "in_ωB97M-V": {"dipole_moment_D": 1.9, "mean_polarisability_Å³": 19.6}, "atoms_in_ωB97X-D3(BJ)_Å": "V 0.000 0.000 0.000; O -1.398 -1.102 -0.233; H -1.224 -2.043 -0.099; C 1.382 1.138 -3.682; C 0.667 0.176 -2.748; O 0.397 0.819 -1.507; H 1.577 0.655 -4.653; H 2.344 1.457 -3.251; H 0.767 2.035 -3.854; H -0.289 -0.159 -3.187; H 1.285 -0.724 -2.574; C 3.502 -0.375 -0.363; C 2.616 -0.676 0.836; O 1.321 -1.112 0.441; H 3.086 0.453 -0.958; H 3.589 -1.262 -1.011; H 4.513 -0.087 -0.032; H 3.060 -1.479 1.450; H 2.530 0.219 1.481; C -2.042 0.556 2.915; C -0.543 0.679 2.696; O -0.254 1.084 1.362; H -2.538 1.520 2.724; H -2.255 0.253 3.953; H -2.470 -0.194 2.233; H -0.109 1.439 3.370; H -0.036 -0.280 2.912", "run_times": ["ωB97X-D3(BJ) relaxations of a neutral species, with its vibrations, and its single points in four functionals and with spin–orbit coupling, and its ions at that structure, its Hartree–Fock orbitals and its dipole in small fields, in PySCF (27 atoms): 2,997 s on 16 vCPUs (AMD EPYC).", "ωB97X-D3(BJ) single points of a neutral and its cation, with the neutral's Hartree–Fock orbitals and G0W0 levels, in PySCF (27 atoms): 545 s on 16 vCPUs (AMD EPYC)."]}